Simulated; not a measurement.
{"formula": "BaAgTaS4", "space_group": "P2_1/m", "property": "band gap", "method": {"name": "HSE06, without phonons or spin–orbit coupling, but for the values that name the coupling", "program": "dft", "known_error": "In our tests on nine compounds of Cu with an early transition metal, HSE06 was usually too wide, by 0.3 eV on average, and in two such oxides of Ag it was within 0.25."}, "notes": ["HSE06's band edges were sought on its k-mesh, at points where the ground state's bands lie at or near their edges, and where its own levels pointed to a narrower gap. So a place that symmetry doesn't fix is usually taken from those bands, and is only rough.", "The change that spin–orbit coupling makes to the gap is from HSE06 made self-consistent with it.", "Coordinates of k are in the reciprocal axes of the conventional cell."], "values": {"band_gap_eV": 2.95, "gap_type": "indirect", "valence_top_at": "near k = (0.5, 0.08, 0)", "conduction_bottom_at": "near k = (0.12, 0, −0.21)", "least_direct_gap_eV": 3.14, "least_direct_gap_at": "zone-boundary point k = (0.5, 0, 0)", "band_gap_with_spin_orbit_eV": 2.93, "least_direct_gap_with_spin_orbit_eV": 3.12}, "structure": {"cell": {"a": 6.109, "b": 7.137, "c": 8.509, "beta": 104.92}, "sites": [["Ag", "2e", 0.2174, 0.25, 0.3802], ["Ba", "2e", 0.2552, 0.25, 0.92], ["Ta", "2e", 0.7017, 0.25, 0.3144], ["S", "2e", 0.8604, 0.25, 0.0973], ["S", "2e", 0.9543, 0.25, 0.5619], ["S", "4f", 0.4649, -0.0007, 0.2714]], "relaxed_in": "r²SCAN+rVV10", "starting_structure": "a calculated one from the Alexandria database"}, "ground_state": {"method": "r²SCAN+rVV10", "program": "dft", "energy_above_hull_meV_per_atom": 68, "band_gap_eV": 2.33, "band_gap_with_spin_orbit_eV": 2.3, "magnetic_order": "none"}, "run_times": {"this_property": ["HSE06 single point with band energies, 2 runs (14 atoms): 16 s (12 k-points, bands at 3 k-points) and 29 s (24 k-points, bands at 9 k-points) on 16 vCPUs (AMD EPYC).", "HSE06+SOC single point with band energies (14 atoms, 12 k-points, bands at 3 k-points): 83 s on 16 vCPUs (AMD EPYC).", "Together these used 34 vCPU-minutes."]}}